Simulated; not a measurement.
{"formula": "Sc4PN2", "space_group": "Cmcm", "property": "orbital make-up of the electronic states", "method": {"name": "r²SCAN, with Löwdin's projections of the states", "program": "our DFT code", "known_error": "In our tests on 61 crystals, our DFT code and VASP agreed within 0.05 eV on a centre and 1 point on a share nine times in ten, but another choice of orbitals often changes a share by 10 to 60% of itself, and typically moves a centre by 0.1 eV, or by 0.3 for an early metal's d and 0.7 for a metal's p."}, "notes": ["Our DFT code projects the states on free atoms' orbitals, made orthogonal by Löwdin's method, and our own script averages over energy, so counts and shares are approximate.", "A shell's centre is the mean energy of the middle 80% of its filled states, over all its element's atoms, and its marks are the means around their 10% and 90% points. Its count includes its share of the bonds, so a formally empty shell has one too.", "What a shell has below the lowest energy that is counted, as in the 2s bands of N, O and F, is left out, so its count can be short.", "Energies are from the Fermi level, and states are counted down to −12 eV. A shell may have gaps between its marks, so its centre is a mean and needn't be a level. Weight in a distant band can pull a mark far out, and the centre too.", "Densities of states are of both spins, and are converged to about 5%, except beside narrow peaks and in dips. Those at the Fermi level are averaged over about 0.1 eV, so beside a steep edge they take in its tail.", "The rest of the states lies in shells that aren't named, such as most elements' outer s, or in no orbital, as between the atoms. Most metals' empty p shells aren't projected on, so their neighbours' counts and shares take in part of that weight.", "The d shell of Sc is wide enough to take in part of the neighbours' states, so its weight in the filled states and at the Fermi level can be too high."], "caution": "The crystal's structure or ground state is in some doubt; see the notes after the results.", "structure": {"cell": {"a": 3.379, "b": 10.831, "c": 11.114}, "sites": [["Sc", "4a", 0, 0, 0], ["Sc", "4c", 0, 0.4292, 0.25], ["Sc", "8f", 0, 0.264, 0.6083], ["P", "4c", 0, 0.1082, 0.25], ["N", "8f", 0, 0.3638, 0.0601]], "relaxed_in": "r²SCAN", "starting_structure": "a calculated one from the Alexandria database"}, "values": {"filled_shells": {"Sc 3d": {"electrons_per_atom": 1.7, "centre_eV": -2.78, "lower_mark_eV": -5.6, "upper_mark_eV": -0.3}, "P 3p": {"electrons_per_atom": 4.1, "centre_eV": -3.76, "lower_mark_eV": -5.3, "upper_mark_eV": -2.3}, "N 2p": {"electrons_per_atom": 4.2, "centre_eV": -4.07, "lower_mark_eV": -5.2, "upper_mark_eV": -3.2}}, "states_at_the_fermi_level_per_eV_per_atom": 0.4, "mean_states_per_eV_per_atom_in_ranges_from_the_fermi_level": {"−1.5 to 0 eV": 0.3, "−0.3 to 0 eV": 0.41, "0 to 0.3 eV": 0.48, "0 to 1.5 eV": 0.5}, "shares_at_the_fermi_level_percent": {"Sc 3d": 88, "N 2p": 4, "P 3p": 1, "the rest": 7}, "states_at_the_fermi_level_per_eV_per_atom_of_its_element": {"Sc 3d": 0.62, "P 3p": 0.036, "N 2p": 0.049}}, "ground_state": {"method": "r²SCAN", "program": "our DFT code", "energy_above_hull_meV_per_atom": 78, "magnetic_order": "ferromagnetic", "kind_of_order_is_decided_in_this_method": false}, "notes_on_the_results": {"notes": ["Within 1.5 eV of the Fermi level the density of states, per eV and atom and averaged over about 0.1 eV, is highest (0.62) at +1.35 eV. Within 1.5 eV of the Fermi level it is lowest (0.14) at −0.80 eV.", "The remaining notes are on the crystal's structure and ground state.", "The magnetic order is undecided, since a rougher run with opposed spins, which are slight within the atomic spheres, ended near or below parallel spins and wasn't followed up. DFT often gives a metal weak moments that the real one lacks, so this one's may not be real."]}, "run_times": {"this_property": ["Our DFT code, r²SCAN single point with density of states, 2 runs (14 atoms, 484 k-points, 2,400-point k-mesh for the density of states, spin-polarised): 67 s to 2.7 min each on 16 vCPUs."]}}